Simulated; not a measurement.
{"material": "amorphous Zr₈₂Y₁₈ oxide", "family": "amorphous high-κ oxides", "design": {"base": "Zr", "second": "Y", "second_percent": 18, "third": null, "third_percent": 0, "fourth": null, "fourth_percent": 0, "nitrogen": 0}, "nominal_atomic_percent": {"O": 65.64, "Y": 6.19, "Zr": 28.18}, "method": "One cell of this glass, which learned potentials quenched from the melt and DFT then relaxed. One cell's values scatter about the glass's. Springs kept the hot anions from pairing. So fast a quench leaves more disorder than a real glass has, and the composition may really crystallise or unmix. VASP then calculated the cells in r²SCAN+rVV10 at one k-point, without spin. A cell counts as relaxed if no force is over 0.15 eV/Å. A learned potential proposes how the ions follow a strain or a field, and directions in which it slides are pinned. That can leave one cell's modulus a fifth too high. The moduli are Voigt's averages, an upper bound. Neighbours are counted within 1.32 times the cation's usual distance to its three nearest anions, and their means are over the cations. The mean bond length averages each kind of bond's median. The formation energy is from the elements' crystals and molecules, whose runs had their own cutoff and k-meshes, with no correction. The electrons' responses are plain r²SCAN's. The spectrum is of independent electrons on a finer mesh, with the empty bands raised by HSE06's shift. Tauc's line is fitted where α is 30,000 to 200,000 per cm, and no gap is given where it ends well below the cells' lowest transitions. The index is at 633 nm, from ε∞ in a finite field, with that spectrum's dispersion.", "check_against_measurements": {"summary": "Against measurements on dense films and bulk glasses of oxides and oxynitrides, this method's mean error, and its root-mean-square error in a change, were: density 1% low and 5% (45 cases); Young's modulus 18% low and 21% (29 cases); index 1% high and 3% (34 cases); dielectric constant κ 3% low and 37% (76 cases); Tauc gap 13% low and 23% (31 cases, and 1 with no value). Over amorphous materials of all sorts, they were 1% high and 2% for 50 bond lengths, and 1% high and 13% for 53 coordination numbers. No formation energy or thermal conductivity was compared.", "properties": {"density": {"bar": "met", "least_change_taken_as_resolved": "12%"}, "Young's modulus": {"bar": "missed, with an error in a change of 21% (23% among films), against a bar of 11% and 64% for predicting no change", "least_change_taken_as_resolved": "26%"}, "refractive index": {"bar": "missed, with an error in a change of 4.1% among films, against a bar of 3.5% and 19% for predicting no change", "least_change_taken_as_resolved": "7%"}, "dielectric constant κ": {"bar": "missed, with an error in a change of 37% (45% among films), against a bar of 15% and 90% for predicting no change", "least_change_taken_as_resolved": "57%"}, "Tauc gap": {"bar": "missed, with an error in a change of 23%, against a bar of 9% and 39% for predicting no change", "least_change_taken_as_resolved": "26%"}, "mean bond length": {"bar": "missed, with an error in a change of 2.7% among films, against a bar of 2% and 22% for predicting no change", "least_change_taken_as_resolved": "4%"}, "mean coordination number": {"bar": "missed, with an error in a change of 13% (15% among films), against a bar of 10% and 69% for predicting no change", "least_change_taken_as_resolved": "17%"}}}, "known_limit": "In the comparison with measurements, five of nine films with much La or Zr had a calculated κ of 1.6 to 1.8 times the measured one, though two of LaLuO₃ had a third too little. So a rise in κ that comes from adding either may not be real.", "atoms_in_the_cell": {"O": 65, "Y": 6, "Zr": 28}, "density_g_per_cm3": 5.527, "youngs_modulus_gpa": 122.65, "mean_coordination": 6.588, "mean_bond_length_angstrom": 2.162, "formation_energy_ev_per_atom": -3.713, "bulk_modulus_gpa": 120.611, "shear_modulus_gpa": 46.091, "failures": [], "structure_from_the_learned_potential": {"cubic_cell_side_angstrom": 10.801, "positions_angstrom": {"O": [[8.892, 2.631, 0.725], [8.937, 10.273, 7.166], [8.872, 8.003, 1.509], [2.529, 4.237, 6.769], [6.801, 8.602, 4.062], [10.077, 0.071, 0.152], [3.835, 1.475, 9.329], [4.11, 3.699, 0.0], [8.746, 4.73, 6.821], [10.439, 8.328, 9.333], [2.203, 5.76, 9.183], [9.9, 4.38, 9.608], [6.557, 8.363, 6.774], [3.171, 0.936, 6.68], [10.747, 1.81, 2.249], [6.486, 3.113, 0.623], [1.56, 10.771, 9.191], [6.87, 4.292, 9.047], [8.784, 5.093, 4.236], [0.241, 5.521, 7.459], [0.663, 2.206, 7.001], [6.608, 1.104, 9.187], [6.77, 5.877, 0.804], [8.977, 10.562, 4.541], [8.968, 2.289, 6.338], [3.714, 3.045, 4.665], [1.154, 6.749, 5.39], [3.132, 4.555, 2.23], [8.94, 7.375, 6.783], [7.67, 0.279, 1.604], [3.308, 8.752, 0.179], [4.281, 8.955, 3.283], [5.229, 6.385, 2.89], [1.534, 3.074, 9.591], [6.338, 5.494, 5.744], [6.072, 8.474, 1.278], [9.688, 1.659, 9.111], [6.032, 2.812, 5.777], [8.533, 6.483, 9.671], [0.589, 9.124, 2.44], [0.772, 6.405, 0.367], [3.572, 5.963, 5.149], [9.315, 7.701, 4.264], [6.037, 7.739, 9.299], [4.858, 0.245, 1.069], [2.283, 7.21, 2.776], [6.326, 3.935, 3.107], [3.276, 8.863, 5.837], [0.192, 5.805, 3.249], [0.927, 3.673, 4.086], [8.663, 2.625, 3.656], [0.789, 3.789, 1.152], [4.514, 3.375, 7.828], [6.141, 1.004, 3.643], [5.822, 0.059, 6.487], [4.393, 6.382, 7.572], [2.053, 1.124, 0.963], [3.457, 0.45, 3.846], [0.619, 10.096, 6.877], [4.305, 9.635, 8.718], [9.116, 5.268, 1.608], [7.924, 9.723, 9.685], [4.026, 6.205, 0.268], [0.765, 0.429, 4.307], [2.258, 7.993, 8.199]], "Y": [[7.111, 6.279, 7.756], [5.053, 7.666, 5.179], [7.596, 6.608, 2.928], [9.891, 10.634, 2.536], [2.076, 1.997, 3.171], [2.163, 9.425, 4.024]], "Zr": [[10.256, 0.701, 5.852], [3.286, 0.032, 10.626], [10.698, 6.364, 9.313], [7.52, 7.969, 10.726], [10.145, 3.869, 2.73], [4.6, 4.332, 6.018], [3.925, 7.442, 9.336], [7.767, 3.673, 5.336], [6.254, 9.944, 8.137], [10.03, 3.359, 7.804], [8.134, 4.543, 10.706], [5.188, 4.705, 1.573], [0.319, 1.981, 0.158], [2.588, 9.893, 7.442], [3.981, 7.614, 1.773], [5.438, 2.806, 9.503], [9.979, 6.203, 5.556], [5.816, 10.099, 2.518], [4.71, 1.251, 5.224], [2.286, 6.223, 7.021], [7.179, 2.24, 2.416], [10.77, 7.298, 1.966], [10.358, 10.15, 8.781], [2.306, 4.668, 0.087], [8.239, 8.935, 5.556], [2.128, 5.36, 3.83], [2.567, 2.489, 7.896], [8.175, 0.885, 10.466]]}}, "structure_relaxed_by_dft": {"cubic_cell_side_angstrom": 10.743, "positions_angstrom": {"O": [[8.923, 2.676, 0.783], [8.871, 10.281, 7.08], [8.848, 8.015, 1.516], [2.455, 4.34, 6.609], [6.702, 8.636, 4.062], [9.966, 0.053, 0.108], [3.807, 1.488, 9.181], [4.126, 3.655, 10.721], [8.695, 4.754, 6.78], [10.346, 8.33, 9.317], [2.258, 5.733, 9.074], [9.875, 4.432, 9.521], [6.542, 8.362, 6.782], [3.116, 1.024, 6.557], [10.678, 1.597, 2.231], [6.522, 3.041, 0.578], [1.51, 0.029, 9.168], [6.888, 4.295, 9.002], [8.674, 5.131, 4.196], [0.262, 5.602, 7.336], [0.647, 2.237, 6.931], [6.556, 1.109, 9.089], [6.777, 5.866, 0.839], [8.99, 10.515, 4.453], [8.913, 2.293, 6.282], [3.696, 3.176, 4.602], [1.057, 7.148, 5.393], [3.159, 4.37, 2.164], [8.888, 7.402, 6.732], [7.6, 0.276, 1.558], [3.292, 8.695, 0.209], [4.077, 8.775, 3.367], [5.192, 6.272, 2.88], [1.509, 3.071, 9.507], [6.3, 5.582, 5.685], [5.969, 8.464, 1.387], [9.598, 1.689, 9.065], [5.988, 2.894, 5.849], [8.488, 6.512, 9.647], [0.594, 8.883, 2.38], [0.808, 6.301, 0.331], [3.493, 6.023, 5.067], [9.249, 7.704, 4.188], [5.968, 7.727, 9.292], [4.856, 0.317, 1.02], [2.223, 6.909, 2.721], [6.315, 3.842, 3.108], [3.254, 8.765, 5.949], [0.258, 5.595, 3.448], [0.952, 3.373, 4.025], [8.676, 2.61, 3.684], [0.805, 3.698, 1.156], [4.424, 3.528, 7.822], [6.269, 0.995, 3.729], [5.739, 0.063, 6.451], [4.37, 6.444, 7.458], [2.084, 1.088, 0.936], [3.799, 0.428, 3.691], [0.596, 10.069, 6.86], [4.246, 9.615, 8.706], [9.215, 5.324, 1.614], [7.846, 9.705, 9.625], [4.005, 6.128, 0.265], [0.924, 0.21, 4.335], [2.163, 8.011, 8.234]], "Y": [[7.108, 6.302, 7.745], [5.034, 7.651, 5.223], [7.502, 6.651, 2.949], [9.757, 10.308, 2.384], [2.068, 1.698, 3.131], [1.919, 8.917, 4.168]], "Zr": [[10.24, 0.718, 5.752], [3.316, 0.02, 10.518], [10.681, 6.398, 9.222], [7.427, 7.982, 0.007], [10.134, 3.74, 2.703], [4.572, 4.442, 6.014], [3.854, 7.387, 9.309], [7.722, 3.701, 5.285], [6.205, 9.898, 8.126], [9.937, 3.351, 7.752], [8.148, 4.571, 10.663], [5.198, 4.62, 1.561], [0.342, 1.894, 0.161], [2.565, 9.938, 7.417], [3.928, 7.518, 1.795], [5.419, 2.814, 9.409], [9.93, 6.23, 5.501], [5.525, 10.137, 2.657], [4.756, 1.337, 5.226], [2.257, 6.379, 6.897], [7.229, 2.179, 2.415], [10.719, 7.019, 2.001], [10.248, 10.132, 8.723], [2.297, 4.614, 0.051], [8.183, 8.954, 5.514], [2.245, 5.007, 3.81], [2.53, 2.585, 7.792], [8.083, 0.939, 10.408]]}}, "run_times": ["melt and quench on the learned potential PET-MAD-S 1.6 (with VASP's single points, to correct its pressure), 6 runs (99 atoms): 3,879 to 8,011 s each on 4 vCPUs (AMD EPYC, Intel Xeon).", "r²SCAN+rVV10 relaxation in VASP, 6 runs (99 atoms): 312 to 1,012 s each on 16 vCPUs (AMD EPYC, Intel Xeon).", "r²SCAN response to a field in VASP, 4 runs (99 atoms): 750 to 2,543 s each on 16 vCPUs (AMD EPYC).", "r²SCAN+rVV10 force constants in VASP, 4 runs (99 atoms): 632 to 868 s each on 16 vCPUs (AMD EPYC).", "r²SCAN+rVV10 elastic constants in VASP, 6 runs (99 atoms): 657 to 1,642 s each on 16 vCPUs (AMD EPYC, Intel Xeon).", "HSE06 levels in VASP, 4 runs (99 atoms): 285 to 394 s each on 16 vCPUs (AMD EPYC, Intel Xeon).", "r²SCAN optical spectrum in VASP, 4 runs (99 atoms): 704 to 2,344 s each on 16 vCPUs (AMD EPYC, Intel Xeon)."]}